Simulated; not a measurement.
{"formula": "LiMg2NpO6", "space_group": "R3", "property": "refractive index and optical absorption", "method": {"name": "r²SCAN with spin–orbit coupling, by independent particles, with the shift that would give HSE06's gap without the coupling, and without excitons, local fields or phonons", "program": "dft", "known_error": "In our tests it missed 15 measured gaps of compounds of Tl, Pb or Bi by 0.4 eV on average, mostly too low, and eight refractive indices were 4% too high."}, "notes": ["Each transition is smeared by 0.1 eV, which limits how well an onset is placed.", "The remaining notes are on the crystal's structure and ground state.", "Where empty 5f levels set the gap, that in r²SCAN can be far narrower than a hybrid functional's, and we haven't tested it against measurement.", "With spin–orbit coupling a gap in r²SCAN is usually too narrow, so it needn't be nearer the real one than the gap without."], "caution": "Some of these results are doubtful; see the notes after them.", "structure": {"cell": {"a": 5.273, "c": 14.257}, "sites": [["Li", "3a", 0, 0, 0], ["Mg", "3a", 0, 0, 0.2096], ["Mg", "3a", 0, 0, 0.7232], ["Np", "3a", 0, 0, 0.519], ["O", "9b", 0.0112, 0.3546, 0.7832], ["O", "9b", 0.0453, 0.6781, 0.2753]], "relaxed_in": "r²SCAN", "starting_structure": "a calculated one from the Alexandria database"}, "values": {"refractive_index_at_long_wavelengths": 2.05, "electronic_permittivity": 4.2, "refractive_index_at_589_nm": 2.14, "refractive_index_at_589_nm_by_polarisation": {"across c": 2.15, "along c": 2.1}, "birefringence_at_long_wavelengths": 0.034, "birefringence_at_589_nm": 0.052, "abbe_number": 11, "onset_of_direct_absorption_at_1_per_μm_eV": 2.8, "onset_above_band_gap_eV": 0.01, "onset_of_direct_absorption_at_10_per_μm_eV": 4.12, "direct_absorption_at_589_nm_per_μm": 0, "efficiency_of_an_ideal_solar_cell_0.5_μm_thick_by_direct_absorption_percent": 6.7}, "ground_state": {"method": "r²SCAN", "program": "dft", "energy_above_hull_meV_per_atom": 90, "magnetic_order": "none"}, "notes_on_the_results": {"notes": ["Every transition is moved up by 1.73 eV, which without the coupling would make the least direct gap 3.06 eV, as in HSE06. The coupling narrows r²SCAN's least direct gap by 0.26 eV, to 1.07 eV, which the shift makes 2.80 eV. It narrows r²SCAN's band gap by 0.26 eV, and the same change turns the 3.05 eV in HSE06 into 2.79 eV.", "The polarisations' onsets lie close together: their spread, from where one reaches 1 per μm to where all do, is 0.02 eV.", "Up to 10 eV, the mean ε₂, smoothed by 0.1 eV, has 7 peaks, of which the lowest in energy and the most prominent are 0.92 at 3.0 eV, 6.3 at 5.0 eV, 4.0 at 6.7 eV and 7.0 at 7.5 eV.", "Sunlight (AM1.5G) offers 3.2 mA/cm² above the band gap of 2.79 eV, of which a film 500 nm thick on a mirror, with no reflection at its front, absorbs 2.9. With only the radiative loss of a perfect absorber with that gap, a film's efficiency would be 6.7%. That is as uncertain as the absorption near the edge.", "Without the coupling, by the same functional and shift, absorption would reach 1 per μm at 3.06 eV, which is 0.01 eV above its band gap of 3.05 eV; the index at 589 nm would be 2.13; the Abbe number would be 16.6; a film's efficiency would be 3.7%.", "With an empty 5f shell, the real absorption can begin far under HSE06's gap. UO₃'s begins about 1 eV under it (Wei et al., Chem. Sci. 16, 6744, 2025), and uranyl salts absorb from 2.5 eV (Skrodzki et al., Sci. Rep. 8, 11629, 2018), though our HSE06 gives UO₂F₂ a gap of 5.0 eV. The shift exceeds the unshifted direct gap with the coupling, so the strength of the absorption near the edge is uncertain. r²SCAN misplaces the f levels of Np, so the transitions from or to them are unreliable."]}, "run_times": {"this_property": ["r²SCAN single point (10 atoms, 98 k-points): 10 s on 4 vCPUs (Intel Xeon).", "HSE06 single point with band energies (10 atoms, 5×5×5 k-mesh, bands at 5 k-points): 49 s on 16 vCPUs (Intel Xeon).", "r²SCAN+SOC single point with band energies (10 atoms, 98 k-points, with a search for the band edges over many further k-points): 44 s on 16 vCPUs (Intel Xeon).", "r²SCAN+SOC single point with independent-particle optics (10 atoms, 5×5×5 k-mesh, 20×20×20 k-mesh for the optics, 78 empty bands): 42 min on 16 vCPUs (Intel Xeon).", "r²SCAN single point with independent-particle optics (10 atoms, 5×5×5 k-mesh, 20×20×20 k-mesh for the optics, 39 empty bands): 4.2 min on 16 vCPUs (Intel Xeon).", "r²SCAN single point with independent-particle optics (10 atoms, 162 k-points, 39 empty bands, k·p interpolation between the k-points): 16 min on 4 vCPUs (Intel Xeon).", "Together these used 14 vCPU-hours."]}}